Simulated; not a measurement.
{"formula": "Rb2PtTe2", "space_group": "Immm", "property": "orbital make-up of the electronic states", "method": {"name": "r²SCAN+rVV10, with Löwdin's projections of the states", "program": "our DFT code", "known_error": "In our tests on 61 crystals, our DFT code and VASP agreed within 0.05 eV on a centre and 1 point on a share nine times in ten, but another choice of orbitals often changes a share by 10 to 60% of itself, and typically moves a centre by 0.1 eV, or by 0.3 for an early metal's d and 0.7 for a metal's p."}, "notes": ["Our DFT code projects the states on free atoms' orbitals, made orthogonal by Löwdin's method, and our own script averages over energy, so counts and shares are approximate.", "A shell's centre is the mean energy of the middle 80% of its filled states, over all its element's atoms, and its marks are the means around their 10% and 90% points. Its count includes its share of the bonds, so a formally empty shell has one too.", "Energies are from the valence-band top, and states are counted down to −12 eV, or −17 for Rb 4p, Te 5s and Te 5p. A shell may have gaps between its marks, so its centre is a mean and needn't be a level. Weight in a distant band can pull a mark far out, and the centre too.", "The shares of the highest filled and the lowest empty state are means over any states that are degenerate with them. Those within 0.3 eV can differ, since a flatter band nearby can outweigh that state.", "The rest of the states lies in shells that aren't named, such as most elements' outer s, or in no orbital, as between the atoms. Most metals' empty p shells aren't projected on, so their neighbours' counts and shares take in part of that weight.", "These states are calculated without spin–orbit coupling, which would split Pt 5d, Rb 4p and Te 5p.", "The remaining notes are on the crystal's structure and ground state.", "Without spin–orbit coupling, a narrow gap in r²SCAN+rVV10 of a compound of Sb, Te, Hg or Tl can be too wide as well as too narrow."], "values": {"filled_shells": {"Rb 4p": {"electrons_per_atom": 6.0, "centre_eV": -11.54, "lower_mark_eV": -11.8, "upper_mark_eV": -11.1}, "Pt 5d": {"electrons_per_atom": 9.1, "centre_eV": -2.4, "lower_mark_eV": -4.3, "upper_mark_eV": -0.8}, "Te 5s": {"electrons_per_atom": 1.8, "centre_eV": -10.76, "lower_mark_eV": -12.0, "upper_mark_eV": -8.3}, "Te 5p": {"electrons_per_atom": 4.7, "centre_eV": -2.18, "lower_mark_eV": -4.5, "upper_mark_eV": -0.4}}, "shares_within_0.3_eV_of_the_valence_band_top_percent": {"Te 5p": 57, "Pt 5d": 37, "the rest": 6}, "shares_within_0.3_eV_of_the_conduction_band_bottom_percent": {"Te 5p": 45, "Pt 5d": 31, "Te 5s": 9, "the rest": 15}, "shares_of_the_highest_filled_state_percent": {"Te 5p": 60, "Pt 5d": 35, "the rest": 4}, "shares_of_the_lowest_empty_state_percent": {"Te 5p": 40, "Pt 5d": 33, "Te 5s": 10, "the rest": 17}}, "structure": {"cell": {"a": 3.998, "b": 8.076, "c": 10.631}, "sites": [["Rb", "4i", 0, 0, 0.2976], ["Pt", "2b", 0, 0.5, 0.5], ["Te", "4g", 0, 0.216, 0]], "relaxed_in": "r²SCAN+rVV10", "starting_structure": "a calculated one from the Materials Project"}, "ground_state": {"method": "r²SCAN+rVV10", "program": "our DFT code", "energy_above_hull_meV_per_atom": 0, "magnetic_order": "none"}, "notes_on_the_results": {"notes": ["The highest energy at which Rb 4p holds most of the states is −10.95 eV, with no empty range between that and the next filled states."]}, "run_times": {"this_property": ["Our DFT code, r²SCAN+rVV10 single point with density of states (5 atoms, 7×7×7 k-mesh, 16×16×16 k-mesh for the density of states): 24 s on 16 vCPUs (AMD EPYC)."]}}